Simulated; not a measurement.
{"formula": "LaBiCu2O2Se2", "space_group": "P4mm", "property": "point defect", "of": {"defect": "Se vacancy", "site": ["Se", "1a", 0, 0, 0.4843]}, "method": {"name": "r²SCAN supercell at one k-point, searched from several starting structures in PBEsol, corrected for its size, and set against HSE06's band edges", "program": "VASP 6.6.1, with our DFT code for the band edges and the permittivity, and pydefect 0.10.1 for the correction", "known_error": "Seven anion vacancies' levels were 0.6 eV from measured ones on average; formation energies were 0.5 eV off for Schottky and Frenkel pairs, nearly all in halides, and a like calculation of neutral oxygen vacancies was 0.8 eV off."}, "notes": ["O₂ is taken as no richer than at 1000 K and 1 bar, and all else is at 0 K.", "The remaining notes are on the crystal's structure and ground state.", "r²SCAN binds monovalent Cu in oxides too weakly against divalent Cu and the metal, by about 0.1 eV for each Cu atom in our test against measurement. So it makes Cu₂O unstable against CuO and Cu, though the real one is stable.", "The ground state's two gaps alone don't show whether spin–orbit coupling has inverted the bands.", "r²SCAN puts Cu's and Ag's filled d levels too high, so such a compound's gap is typically 0.6 to 1.1 eV too narrow, and can close.", "With spin–orbit coupling a gap in r²SCAN is usually too narrow, unless the bands are inverted, so it needn't be nearer the real one than the gap without."], "caution": "Some of these results are doubtful; see the notes after them.", "values": {"host_band_gap_eV": 1.01, "stable_charges": [2, 0], "further_charges_may_be_stable": true, "transition_levels": [{"charges": "+2/0", "above_valence_band_eV": 0.67, "below_conduction_band_eV": 0.34}], "formation_energy_with_fermi_level_at_valence_band_top_eV": {"+2": 0.65, "0": 1.98}, "formation_energy_with_fermi_level_in_mid_gap_eV": 1.66, "growth_for_these_energies": {"favours_the_defect": "most", "chemical_potentials_from_elements_at_0_K_eV": {"Se": -0.54}, "in_equilibrium_with": ["the phases into which the crystal would decompose, in its place", "elemental Cu", "solid BiCuOSe from the Materials Project", "solid Bi₂O₂Se from the Materials Project"]}, "opposite_growth": {"chemical_potentials_from_elements_at_0_K_eV": {"Se": -0.28}, "in_equilibrium_with": ["the phases into which the crystal would decompose, in its place", "solid BiCuOSe from the Materials Project", "solid Bi₂O₂Se from the Materials Project", "solid Cu₃Se₂ from the Materials Project"], "adds_to_formation_energy_eV": 0.26}}, "structure": {"cell": {"a": 3.994, "c": 8.902}, "sites": [["La", "1a", 0, 0, 0], ["Bi", "1b", 0.5, 0.5, 0.2795], ["Cu", "2c", 0.5, 0, 0.6483], ["O", "2c", 0.5, 0, 0.1498], ["Se", "1a", 0, 0, 0.4843], ["Se", "1b", 0.5, 0.5, 0.8223]], "relaxed_in": "r²SCAN", "starting_structure": "a calculated one from the Open Quantum Materials Database"}, "ground_state": {"method": "r²SCAN", "program": "our DFT code", "energy_above_hull_meV_per_atom": 8, "magnetic_order": "none"}, "notes_on_the_results": {"notes": ["Charges from +2 to 0 were calculated, in a supercell of 64 atoms whose images lie 11.3 Å apart. There, at one mean-value k-point, away from Γ, VASP relaxed seven defect structures with PBEsol, and then, with r²SCAN, the best at each charge that the defect held. A relaxation stops, often at its first step in the second functional, once it is predicted to gain under 4 meV more in the first or 8 meV in the second, and that gain is counted. One that runs out of steps may have up to 50 meV left. The size correction (after Kumagai and Oba) uses a static permittivity of 23 to 63 by axis, from our DFT code's perturbation theory with r²SCAN. That functional gives this crystal a direct gap of only 0.48 eV, so the permittivity is a rough one, from a coarse k-mesh that avoids the points of high symmetry. Of two sites it is on the one that is lowest at a charge of +2, by 0.51 eV in PBEsol. Its other charges were started only there, and on another site its levels may differ.", "Aligned by the mean electrostatic potential, HSE06's valence-band top lies 0.57 eV below r²SCAN's, and its conduction-band bottom 0.03 eV above r²SCAN's, whose gap is 0.41 eV with the supercell's settings. These values leave out spin–orbit coupling, which narrows the ground state's gap by 0.22 eV. Unless it is said below, a deep level stays put while those edges move, so its depth changes by that edge's shift.", "The level (+2/0) takes more than one electron at once (negative U), and there the charge +1 lies 0.34 eV higher by a hydrogen-like estimate.", "At a charge of +2, its 4 nearest Cu (at first 2.47 Å away) move about 0.55 Å outwards. At a charge of 0, its 4 nearest Cu (at first 2.47 Å away) move about 0.35 Å inwards.", "These energies put the crystal 8 meV per atom above its competing phases of other formulas, which is within the functional's error, so it is taken as level with them, which narrows the chemical potentials' range or fixes them.", "No run was made at a negative charge, since the search stops where PBEsol shows no level of the defect's own for more electrons, so such a state isn't ruled out."]}, "run_times": {"this_property": ["Our DFT code, r²SCAN single point, 2 runs (8 atoms): 7 s (64 k-points) and 7 s (294 k-points) on 4 vCPUs (AMD EPYC).", "Our DFT code, HSE06 single point with band energies (8 atoms, 147 k-points, bands at 1 k-point): 56 s on 16 vCPUs (AMD EPYC).", "Our DFT code, r²SCAN single point with band energies (8 atoms, 128 k-points, bands at 4 k-points): 9 s on 4 vCPUs (AMD EPYC).", "Our DFT code, r²SCAN DFPT permittivity and Born charges with their ground state (8 atoms, 64 k-points): 4.7 min on 4 vCPUs (AMD EPYC).", "Our DFT code, r²SCAN DFPT Γ-point phonons with their ground state (8 atoms, 64 k-points): 21 min on 4 vCPUs (AMD EPYC).", "pydefect, finite-size charge corrections, 6 runs: 2 to 3 s each on 4 vCPUs, summing to 16 s.", "Its runs, timed or not, include those on the perfect crystal, and any on an element, but not those behind its hull of competing phases."]}}